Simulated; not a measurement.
{"formula": "Ti2WSn", "space_group": "P4/mmm", "property": "orbital make-up of the electronic states", "method": {"name": "r²SCAN, with Löwdin's projections of the states", "program": "our DFT code", "known_error": "In our tests on 61 crystals, our DFT code and VASP agreed within 0.05 eV on a centre and 1 point on a share nine times in ten, but another choice of orbitals often changes a share by 10 to 60% of itself, and typically moves a centre by 0.1 eV, or by 0.3 for an early metal's d and 0.7 for a metal's p."}, "notes": ["Our DFT code projects the states on free atoms' orbitals, made orthogonal by Löwdin's method, and our own script averages over energy, so counts and shares are approximate.", "A shell's centre is the mean energy of the middle 80% of its filled states, over all its element's atoms, and its marks are the means around their 10% and 90% points. Its count includes its share of the bonds, so a formally empty shell has one too.", "Energies are from the Fermi level, and states are counted down to −17 eV. A shell may have gaps between its marks, so its centre is a mean and needn't be a level. Weight in a distant band can pull a mark far out, and the centre too.", "Densities of states are of both spins, and are converged to about 5%, except beside narrow peaks and in dips. Those at the Fermi level are averaged over about 0.1 eV, so beside a steep edge they take in its tail.", "The rest of the states lies in shells that aren't named, such as most elements' outer s, or in no orbital, as between the atoms. Most metals' empty p shells aren't projected on, so their neighbours' counts and shares take in part of that weight.", "These states are calculated without spin–orbit coupling, which would split Sn 5p and W 5d."], "values": {"filled_shells": {"Ti 3d": {"electrons_per_atom": 2.9, "centre_eV": -1.9, "lower_mark_eV": -4.2, "upper_mark_eV": -0.5}, "W 5d": {"electrons_per_atom": 5.2, "centre_eV": -2.06, "lower_mark_eV": -3.8, "upper_mark_eV": -0.9}, "Sn 5s": {"electrons_per_atom": 1.3, "centre_eV": -8.51, "lower_mark_eV": -10.3, "upper_mark_eV": -4.7}, "Sn 5p": {"electrons_per_atom": 3.1, "centre_eV": -3.58, "lower_mark_eV": -6.6, "upper_mark_eV": -1.2}}, "states_at_the_fermi_level_per_eV_per_atom": 0.59, "mean_states_per_eV_per_atom_in_ranges_from_the_fermi_level": {"−1.5 to 0 eV": 0.79, "−0.3 to 0 eV": 0.48, "0 to 0.3 eV": 0.74, "0 to 1.5 eV": 0.93}, "shares_at_the_fermi_level_percent": {"Ti 3d": 73, "W 5d": 14, "Sn 5p": 5, "the rest": 7}, "states_at_the_fermi_level_per_eV_per_atom_of_its_element": {"Ti 3d": 0.87, "W 5d": 0.34, "Sn 5s": 0.009, "Sn 5p": 0.12}}, "structure": {"cell": {"a": 3.356, "c": 6.117}, "sites": [["Ti", "2g", 0, 0, 0.2295], ["W", "1c", 0.5, 0.5, 0], ["Sn", "1d", 0.5, 0.5, 0.5]], "relaxed_in": "r²SCAN", "starting_structure": "a calculated one from the Alexandria database"}, "ground_state": {"method": "r²SCAN", "program": "our DFT code", "energy_above_hull_meV_per_atom": 43, "magnetic_order": "none"}, "notes_on_the_results": {"notes": ["Within 1.5 eV of the Fermi level the density of states, per eV and atom and averaged over about 0.1 eV, is highest (1.54) at the lower end of that range. Within 1.5 eV of the Fermi level it is lowest (0.44) at −0.25 eV."]}, "run_times": {"this_property": ["Our DFT code, r²SCAN single point with density of states (4 atoms, 726 k-points, 4,400-point k-mesh for the density of states): 22 s on 4 vCPUs (AMD EPYC)."]}}